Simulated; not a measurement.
{"formula": "BaSb2S4", "space_group": "P2_1/c", "property": "spin–orbit splittings at the band edges", "method": {"name": "r²SCAN with spin–orbit coupling", "program": "dft", "known_error": "In our tests on 11 semiconductors with no atom heavier than tellurium, r²SCAN's split-off energies were typically 5% under the measured ones (in Carrier and Wei, arXiv:cond-mat/0403409), while its gaps are usually too narrow, and its spin splittings have had only one test against measurement (Sakano et al., arXiv:1205.3005)."}, "notes": ["The bands, and so the gap, were made self-consistent with spin–orbit coupling, with no atom moved.", "The crystal has an inversion, which with time reversal keeps every level twofold, so no band's spins are split.", "Coordinates of k are in the reciprocal axes of the conventional cell.", "The remaining notes are on the crystal's structure and ground state.", "The gap in r²SCAN+rVV10 is typically 20 to 30% too narrow, by our tests."], "values": {"r²SCAN_gap_without_the_coupling_eV": 1.76, "r²SCAN_gap_with_the_coupling_eV": 1.72, "valence_top_at": "zone-boundary point k = (0.5, 0, 0)", "conduction_bottom_at": "near k = (0, 0.42, 0)", "valence_spin_splitting_meV": 0, "valence_spin_splitting_coefficient_α_eV_Å": 0, "conduction_spin_splitting_meV": 0, "conduction_spin_splitting_coefficient_α_eV_Å": 0}, "structure": {"cell": {"a": 8.977, "b": 8.211, "c": 20.525, "beta": 100.95}, "sites": [["Ba", "4e", 0.0183, 0.0529, 0.2981], ["Ba", "4e", 0.4778, 0.5428, 0.1912], ["Sb", "4e", 0.0757, 0.7031, 0.9693], ["Sb", "4e", 0.1991, 0.5237, 0.6241], ["Sb", "4e", 0.3464, 0.0023, 0.886], ["Sb", "4e", 0.3546, 0.1553, 0.504], ["S", "4e", 0.0037, 0.1633, 0.1517], ["S", "4e", 0.1302, 0.0052, 0.5739], ["S", "4e", 0.156, 0.1525, 0.9634], ["S", "4e", 0.2438, 0.6756, 0.7291], ["S", "4e", 0.2686, 0.1548, 0.7839], ["S", "4e", 0.278, 0.5559, 0.9152], ["S", "4e", 0.4227, 0.1543, 0.1536], ["S", "4e", 0.4626, 0.7066, 0.5604]], "relaxed_in": "r²SCAN+rVV10", "starting_structure": "a measured one from the Crystallography Open Database"}, "ground_state": {"method": "r²SCAN+rVV10", "program": "dft", "energy_above_hull_meV_per_atom": 0, "magnetic_order": "none"}, "notes_on_the_results": {"notes": ["Without the coupling, neither edge is a threefold level that lies clear of the other bands, so no split-off energy is given."]}, "run_times": {"this_property": ["r²SCAN single point, 2 runs (56 atoms): 13 s (9 k-points) and 30 s (32 k-points) on 16 vCPUs (AMD EPYC).", "r²SCAN single point with band energies, 3 runs (56 atoms, 9 k-points): from 54 s (bands at 27 k-points) to 63 s (bands at 45 k-points) on 16 vCPUs (AMD EPYC), summing to 2.9 min.", "r²SCAN+SOC single point with band energies (56 atoms, 9 k-points, with a search for the band edges over many further k-points): 1.9 min on 16 vCPUs (AMD EPYC).", "Together these used 87 vCPU-minutes."]}}